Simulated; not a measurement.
{"formula": "AgCu2PS4", "space_group": "I-42m", "property": "point defect", "of": {"defect": "interstitial Ag"}, "method": {"name": "HSE06 supercell at one k-point, with the atoms held where r²SCAN left them after a search in PBEsol, and corrected for its size", "program": "VASP 6.6.1, with our DFT code for the band gap and the permittivities, and pydefect 0.10.1 for the correction"}, "notes": ["Charges from +3 to −1 were calculated, in a supercell of 48 atoms whose images lie 10.0 Å apart. There, at one mean-value k-point, away from Γ, VASP relaxed ten defect structures with PBEsol, and then, with r²SCAN, the best at each charge that the defect held. A relaxation stops, often at its first step in the second functional, once it is predicted to gain under 4 meV more in the first or 8 meV in the second, and that gain is counted. One that runs out of steps may have up to 50 meV left. The size correction (after Kumagai and Oba) uses a static permittivity of 9.8 to 10.0 by axis.", "VASP then ran HSE06 on four of the defect's structures and on the perfect cell, with the atoms held. Those are the states that were stable in r²SCAN or might become so, with any other spin that lay lowest in PBEsol but that neither of the two could hold, and the hybrid hasn't tested any other charge. The valence-band top is the perfect cell's highest level, moved by r²SCAN's step from its k-point to the true top, and the gap of 2.5 eV is HSE06's by our DFT code.", "Where Ag has a partly filled d or f shell, its levels are less sure, since its structures and spins come from semilocal functionals, and a hybrid too can misplace such a shell.", "Only its likeliest places were calculated, so a lower one may have been missed. Only the nearest neighbours are listed, so longer bonds may be left out.", "The remaining notes are on the crystal's structure and ground state.", "r²SCAN puts Cu's and Ag's filled d levels too high, so such a compound's gap is typically 0.6 to 1.1 eV too narrow, and can close."], "caution": "Some of these results are doubtful; see the notes after them.", "values": {"host_band_gap_eV": 2.53, "stable_charges": [1, -1], "transition_levels": [{"charges": "+1/-1", "above_valence_band_eV": 1.84, "below_conduction_band_eV": 0.69}]}, "structure": {"cell": {"a": 5.503, "c": 9.73}, "sites": [["Ag", "2a", 0, 0, 0], ["Cu", "4d", 0, 0.5, 0.25], ["P", "2b", 0, 0, 0.5], ["S", "8i", 0.2139, 0.2139, 0.3722]], "relaxed_in": "r²SCAN", "starting_structure": "a calculated one from the Alexandria database"}, "ground_state": {"method": "r²SCAN", "program": "our DFT code", "energy_above_hull_meV_per_atom": 0, "magnetic_order": "none"}, "notes_on_the_results": {"notes": ["As the Fermi level rises through the gap, the defect's charge goes from +1 to −1. (+1/−1) lies 1.84 eV above the valence-band top and 0.69 eV below the conduction-band bottom. It takes more than one electron at once (negative U), and there the charge 0 lies 0.15 eV higher.", "Counting from the valence-band top, the study from r²SCAN's energies, in the same gap, has (+1/−1) at 1.83 eV.", "At a charge of +1, it has 4 S at 2.40 to 2.81 Å, 1 Ag at 2.64 Å and 2 Cu at 2.82 to 2.90 Å, and one Ag atom has moved 1.4 Å away from it. At a charge of −1, it has 3 S at 2.44 to 2.97 Å, 1 P at 2.51 Å, 1 Ag at 2.67 Å and 2 Cu at 2.69 to 2.74 Å, and one Ag atom has moved 1.4 Å off its site.", "HSE06 often makes so wide a gap too narrow, by a few tenths of an eV or, in the widest, by over 2 eV, so levels may lie further from one edge or both than is given, and one just inside the true gap may be missed.", "Another form of this crystal is 2 meV per atom lower, so this one may be unstable to a distortion that this supercell can't hold."], "on_the_method": {"known_error": "This sort of defect wasn't checked systematically, but donors' levels deeper than 0.1 eV were 0.3 eV from measured ones on average, and anion vacancies' 0.5 eV."}}, "run_times": {"this_property": ["Our DFT code, r²SCAN single point (8 atoms, 75 k-points): 4 s on 4 vCPUs (AMD EPYC).", "Our DFT code, HSE06 single point with band energies (8 atoms, 75 k-points, bands at 3 k-points): 39 s on 16 vCPUs (AMD EPYC).", "Our DFT code, r²SCAN single point with band energies (8 atoms, 147 k-points, bands at 4 k-points): 10 s on 4 vCPUs (AMD EPYC).", "Our DFT code, r²SCAN DFPT Γ-point phonons, permittivity and Born charges with their ground state (8 atoms, 5×5×5 k-mesh, further k-points of its own for the field's response): 34 s on 16 vCPUs (AMD EPYC).", "pydefect, finite-size charge corrections, 16 runs: 2 to 3 s each on 4 vCPUs (AMD EPYC), summing to 36 s.", "Its runs, timed or not, include those on the perfect crystal, and the semilocal search for the defect's structures."]}}